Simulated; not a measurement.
{"formula": "FeRe2O8", "space_group": "C2/m", "property": "one free layer's structure and bands, and the energy to peel it off the crystal", "method": {"name": "r²SCAN+U+rVV10 (U = 2.5 eV on Fe), with HSE06 for the gap that is marked so", "program": "dft", "known_error": "Layers with moments or a Hubbard U are all but untested against measurement, and in our tests of r²SCAN+rVV10 on others its exfoliation energies lay within the wide scatter of measurements for three crystals and 35% under the one measurement for a fourth, the gaps of 11 monolayers were on average a fifth narrower than tunnelling spectra give on a substrate (which itself narrows them), and the ionisation energies of three dichalcogenides were within 0.15 eV of the usual values on a substrate, so that with the narrow gaps their affinities came out 0.4 to 0.6 eV too large, while wide-gap BN's ionisation energy was 1.5 eV too small. Those tests were all without HSE06."}, "notes": ["Here k is in the reciprocal vectors of the layer's cell.", "The layer's gap and levels depend on the Hubbard U, and on the program: in our tests on three such layers, two programs' gaps differed by 0.03 to 0.5 eV.", "The layer's other figures leave out spin–orbit coupling.", "The free layer keeps the order of spins that it has within the crystal, and no other was tried.", "The shortest contact between the crystal's layers is O–O.", "The layer was relaxed with about 14 Å of vacuum between its images, keeping its symmetry, and wasn't tested for distortions or unstable vibrations. Its cell is converged to about 0.3% by its stress, with any steps made between relaxations in fixed cells.", "The space group and the ground state are the bulk crystal's, as are the sizes of the errors in the later notes, though their warnings about the method hold for the layer too.", "The remaining notes are on the crystal's structure and ground state.", "In our tests on oxides, the gap in r²SCAN with a U missed measured ones by 0.5 eV on average, and was about as often too wide as too narrow.", "r²SCAN+U+rVV10 can choose the wrong magnetic order, or give one to a crystal that really has none.", "With a U, an order of the d orbitals can distort a crystal far more than it really does."], "caution": "Some of these results are doubtful; see the notes after them.", "values": {"exfoliation_energy_meV_per_Å2": 26.5, "exfoliation_energy_meV_per_atom": 69, "layer_band_gap_eV": 1.81, "layer_gap_is_direct": false, "layer_least_direct_gap_within_one_spin_eV": 2.09, "layer_valence_top_at": "k = (0.5, 0)", "layer_conduction_bottom_at": "Γ", "layer_band_gap_hse06_eV": 2.25, "layer_band_gap_with_spin_orbit_eV": 1.79, "layer_ionisation_energy_eV": 6.69, "layer_electron_affinity_eV": 4.88, "layer_magnetic_order": "ferromagnetic", "layer_net_moment_μB_per_formula_unit": 4.0, "layer_thickness_between_outermost_nuclei_Å": 6.68, "layer_strain_when_freed_percent": {"least": -1.8, "greatest": -0.4}, "layer_spacing_in_the_crystal_Å": 5.53, "shortest_contact_between_layers_Å": 2.89}, "structure": {"free_layer": {"layer_group_in_its_standard_setting": "c2/m11", "cell": {"a": 5.65, "b": 5.65, "gamma": 118.34}, "columns": ["element", "x", "y", "height_Å", "moment_within_its_sphere_μB"], "atoms": [["Fe", 0.0, 0.0, 0.0, 3.48], ["Re", 0.3163, 0.6837, -1.708, 0.01], ["Re", 0.6837, 0.3163, 1.708, 0.01], ["O", 0.3618, 0.6382, -3.341, 0.01], ["O", 0.1366, 0.8634, -1.573, 0.01], ["O", 0.1378, 0.3728, -0.938, 0.02], ["O", 0.6272, 0.8622, -0.938, 0.02], ["O", 0.3728, 0.1378, 0.938, 0.02], ["O", 0.8622, 0.6272, 0.938, 0.02], ["O", 0.8634, 0.1366, 1.573, 0.01], ["O", 0.6382, 0.3618, 3.341, 0.01]], "relaxed_in": "r²SCAN+U+rVV10 (U = 2.5 eV on Fe)"}, "bulk_crystal": {"cell": {"a": 9.744, "b": 5.896, "c": 5.529, "beta": 91.86}, "sites": [["Fe", "2a", 0, 0, 0], ["Re", "4i", 0.3268, 0, 0.3019], ["O", "4i", 0.1484, 0, 0.2706], ["O", "4i", 0.3664, 0, 0.6056], ["O", "8j", 0.1106, 0.2565, 0.8304]], "relaxed_in": "r²SCAN+U+rVV10 (U = 2.5 eV on Fe)", "starting_structure": "a calculated one, made by putting other elements into a structure from the Materials Project or the Crystallography Open Database and relaxing it with the learned potential PET-OMat"}}, "ground_state": {"method": "r²SCAN+U+rVV10", "program": "dft", "energy_above_hull_meV_per_atom": 0, "magnetic_order": "ferromagnetic", "kind_of_order_is_decided_in_this_method": false}, "notes_on_the_results": {"notes": ["Where the edges lie is less sure than the gap, since other valleys may come close.", "In HSE06, by the DFT code, at the same positions and without spin–orbit coupling, the layer's gap is 2.25 eV. The crystal's gap in HSE06 is 2.01 eV.", "In the DFT code's r²SCAN+U+rVV10, the layer's gap is 1.79 eV with spin–orbit coupling and 1.81 eV without. The run with the coupling was started with the spins along the layer's normal.", "Its electrons with a Hubbard U keep the orbitals that they fill in the crystal.", "The remaining notes are on the crystal's structure and ground state.", "The crystal's relaxation moved far from the starting structure.", "The crystal's relaxation began in space group P-3m1 with 11 atoms in the primitive cell, and didn't keep that symmetry.", "The magnetic order is undecided, since the lowest states are too close to rank with confidence.", "The gap depends on the order: in r²SCAN+U+rVV10 and on the same k-points, another state, with opposed spins and no net moment, has a gap that is 0.09 eV wider."]}, "run_times": {"this_property": ["r²SCAN+U+rVV10 single point, 8 runs (11 atoms, spin-polarised): from 12 s (80 k-points) to 50 s (16 k-points, cell with vacuum) on 4 vCPUs (AMD EPYC), summing to 3.1 min.", "r²SCAN+U+rVV10 single point, 2 runs (11 atoms, 80 k-points, spin-polarised): 9 to 13 s each on 16 vCPUs (AMD EPYC).", "r²SCAN+U+rVV10 relaxation in a fixed cell, 5 runs (11 atoms, 16 k-points, spin-polarised, cell with vacuum): from 15 s to 21 s (both of those: 4 steps) on 16 vCPUs (AMD EPYC), summing to 94 s.", "r²SCAN+U+rVV10 single point with band energies, 5 runs (11 atoms, spin-polarised, cell with vacuum): from 14 s (16 k-points, bands at 30 k-points) to 29 s (16 k-points, bands at 47 k-points) on 16 vCPUs (AMD EPYC), summing to 1.7 min.", "HSE06 single point with band energies, 3 runs (11 atoms, spin-polarised): from 33 s (50 k-points, bands at 7 k-points) to 51 s (15 k-points, bands at 6 k-points, cell with vacuum) on 16 vCPUs (AMD EPYC), summing to 2.0 min.", "HSE06 single point with band energies (11 atoms, 15 k-points, bands at 6 k-points, spin-polarised, cell with vacuum): 24 s on 32 vCPUs (AMD EPYC).", "PBEsol+U single point, 4 runs (11 atoms, spin-polarised): from 5 s (18 k-points) to 10 s (9 k-points, cell with vacuum) on 4 vCPUs (AMD EPYC), summing to 30 s.", "PBEsol+U search for the lowest filling of the orbitals, 2 runs (11 atoms, spin-polarised, light settings): 23 s (18 k-points) and 39 s (9 k-points, cell with vacuum) on 4 vCPUs (AMD EPYC).", "r²SCAN+U+rVV10+SOC single point with band energies (11 atoms, 12 k-points, bands at 17 k-points, cell with vacuum): 19 s on 16 vCPUs (AMD EPYC).", "Together these used 2.1 vCPU-hours."]}}